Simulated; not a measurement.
{"formula": "SbO2F", "space_group": "Cc", "property": "infrared spectrum", "method": {"name": "r²SCAN, from the harmonic vibrations at Γ and the Born charges", "program": "dft", "known_error": "In our tests of r²SCAN on 200 measured infrared and Raman lines of 41 crystals, half of the frequencies were within 1.6% and nine in ten within 7%, soft ones worst, but no intensity was compared with a measurement."}, "notes": ["By symmetry, the optical modes are 10A′ + 11A″, seen in both Raman and infrared spectra.", "Only a few kinds of bond are examined in naming a mode's motion, so it may also stretch others.", "The lines are at their harmonic, transverse frequencies. Stability away from Γ wasn't calculated. Intensities are areas, averaged over directions and for a mole of the formula as it's written. A relative one has the largest as 100. Brackets give the direction of the field that is absorbed. Only the main shares of the kinetic energy are given.", "The values leave out spin–orbit coupling.", "The remaining notes are on the crystal's structure and ground state.", "The gap in r²SCAN is typically 20 to 30% too narrow, by our tests."], "caution": "Some of these results are doubtful; see the notes after them.", "structure": {"cell": {"a": 8.618, "b": 5.17, "c": 5.468, "beta": 124.58}, "sites": [["Sb", "4a", 0, 0.2185, 0], ["O", "4a", 0.0665, 0.0781, 0.7489], ["O", "4a", 0.2403, 0.3804, 0.2622], ["F", "4a", 0.4315, 0.0559, 0.7495]], "relaxed_in": "r²SCAN", "starting_structure": "a calculated one from the Materials Project"}, "values": {"infrared_active_lines": 21, "strongest_line_cm-1": 825, "its_intensity_km_per_mol": 546, "total_intensity_km_per_mol": 2433, "highest_polar_longitudinal_frequency_cm-1": 919, "lines": [{"frequency_cm-1": 169, "symmetry": "A′ (⊥ b)", "relative_intensity": 31, "raman_active": true, "kinetic_energy": "O 56%, F 31%"}, {"frequency_cm-1": 187, "symmetry": "A″ (∥ b)", "relative_intensity": 24, "raman_active": true, "kinetic_energy": "O 64%, F 19%, Sb 18%"}, {"frequency_cm-1": 196, "symmetry": "A′ (⊥ b)", "relative_intensity": 11, "raman_active": true, "kinetic_energy": "F 47%, O 40%"}, {"frequency_cm-1": 198, "symmetry": "A″ (∥ b)", "relative_intensity": 15, "raman_active": true, "kinetic_energy": "O 41%, Sb 33%, F 26%"}, {"frequency_cm-1": 208, "symmetry": "A″ (∥ b)", "relative_intensity": 7, "raman_active": true, "kinetic_energy": "F 57%, O 27%, Sb 16%"}, {"frequency_cm-1": 211, "symmetry": "A′ (⊥ b)", "relative_intensity": 19, "raman_active": true, "kinetic_energy": "O 42%, F 29%, Sb 29%"}, {"frequency_cm-1": 240, "symmetry": "A′ (⊥ b)", "relative_intensity": 32, "raman_active": true, "kinetic_energy": "Sb 42%, O 36%, F 22%"}, {"frequency_cm-1": 258, "symmetry": "A″ (∥ b)", "relative_intensity": 0, "raman_active": true, "kinetic_energy": "Sb 47%, F 33%, O 20%"}, {"frequency_cm-1": 276, "symmetry": "A′ (⊥ b)", "relative_intensity": 2, "raman_active": true, "kinetic_energy": "F 51%, O 29%, Sb 20%"}, {"frequency_cm-1": 319, "symmetry": "A″ (∥ b)", "relative_intensity": 0, "raman_active": true, "kinetic_energy": "F 53%, Sb 26%, O 21%"}, {"frequency_cm-1": 342, "symmetry": "A′ (⊥ b)", "relative_intensity": 6, "raman_active": true, "kinetic_energy": "F 70%, O 26%"}, {"frequency_cm-1": 351, "symmetry": "A″ (∥ b)", "relative_intensity": 10, "raman_active": true, "kinetic_energy": "F 44%, O 33%, Sb 24%"}, {"frequency_cm-1": 363, "symmetry": "A″ (∥ b)", "relative_intensity": 14, "raman_active": true, "kinetic_energy": "O 43%, F 41%, Sb 16%"}, {"frequency_cm-1": 398, "symmetry": "A′ (⊥ b)", "relative_intensity": 10, "raman_active": true, "kinetic_energy": "O 64%, F 20%, Sb 16%"}, {"frequency_cm-1": 452, "symmetry": "A′ (⊥ b)", "relative_intensity": 11, "raman_active": true, "kinetic_energy": "O 84%"}, {"frequency_cm-1": 456, "symmetry": "A″ (∥ b)", "relative_intensity": 7, "raman_active": true, "kinetic_energy": "O 76%, Sb 20%"}, {"frequency_cm-1": 459, "symmetry": "A″ (∥ b)", "relative_intensity": 3, "raman_active": true, "kinetic_energy": "O 65%, Sb 26%"}, {"frequency_cm-1": 733, "symmetry": "A″ (∥ b)", "relative_intensity": 39, "raman_active": true, "kinetic_energy": "O 94%", "motion": "stretches Sb–O"}, {"frequency_cm-1": 795, "symmetry": "A′ (⊥ b)", "relative_intensity": 89, "raman_active": true, "kinetic_energy": "O 94%", "motion": "stretches Sb–O"}, {"frequency_cm-1": 825, "symmetry": "A′ (⊥ b)", "relative_intensity": 100, "raman_active": true, "kinetic_energy": "O 91%", "motion": "stretches Sb–O"}, {"frequency_cm-1": 894, "symmetry": "A″ (∥ b)", "relative_intensity": 15, "raman_active": true, "kinetic_energy": "O 98%", "motion": "stretches Sb–O"}]}, "ground_state": {"method": "r²SCAN", "program": "dft", "energy_above_hull_meV_per_atom": 24, "magnetic_order": "none"}, "notes_on_the_results": {"notes": ["The second strongest line, at 795 cm⁻¹, is 89% as strong as the strongest, so a small error could make them change places.", "The Born charges, as means over directions and each element's atoms, are 4.93 for Sb, −1.77 for O and −1.39 for F. A line's dipole needn't follow from the mean Born charges, since their principal values run from −3.09 to −1.09 for O and from −2.48 to −0.75 for F.", "The remaining notes are on the crystal's structure and ground state.", "The crystal lies 24 meV per atom above another structure of this formula, one from our own calculations in space group P2_1/c, whose strongest bonds, judged by their lengths, form layers."]}, "run_times": {"this_property": ["r²SCAN DFPT Γ-point phonons, permittivity and Born charges with their ground state (8 atoms, 144 k-points, further k-points of its own for the field's response): 36 s on 16 vCPUs (Intel Xeon)."]}}